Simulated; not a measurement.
{"formula": "Mo3(PO4)4", "space_group": "P2_1/c", "property": "relaxed structure and formation energy", "method": {"name": "r²SCAN+U (U = 2.7 eV on Mo)", "program": "dft", "known_error": "On oxides and halides with a U in our tests, it missed measured formation enthalpies by 0.03 eV per atom and volumes by 1% on average. Its competing phases and elements may have used any of our builds. Put on one zero, their energies agreed within 0.13 meV per atom in nine of ten, but about one magnetic run in fifty ended in another state."}, "notes": ["A learned potential took the relaxation's first steps, and DFT finished it. No distortion of lower symmetry was looked for, except any that an order of spins or orbitals brings, so the crystal may be unstable against one.", "The hull is built from a list of measured and predicted phases of these elements, in the same method. Most of those were relaxed by a learned potential and then loosely by DFT, which in a few left the potential's cell as it was.", "The energies of the metals with a U, and of O₂, F₂ and Cl₂, each have a shift that is fitted to measured formation enthalpies.", "A label such as Mo1 counts that element's sites, in the structure's order.", "The formation energy is relative to Mo's fitted energy, black P (measured enthalpies usually start from red P or else from white P, which lies higher) and O₂'s fitted energy.", "The relaxed crystal is itself among the listed phases, one from the Materials Project.", "The gap in r²SCAN+U may be too narrow, but a U on Mo or W can also open a gap in a crystal that is really a metal.", "r²SCAN+U can choose the wrong magnetic order, or give one to a crystal that really has none."], "caution": "Some of these results are doubtful; see the notes after them.", "structure": {"cell": {"a": 8.603, "b": 5.097, "c": 15.588, "beta": 117.56}, "sites": [["Mo", "2a", 0, 0, 0], ["Mo", "4e", 0.3117, 0.0509, 0.2977], ["P", "4e", 0.0367, 0.507, 0.1498], ["P", "4e", 0.4311, 0.0241, 0.1173], ["O", "4e", 0.0121, 0.6646, 0.9395], ["O", "4e", 0.0759, 0.7063, 0.633], ["O", "4e", 0.122, -0.0011, 0.3297], ["O", "4e", 0.1987, 0.0986, 0.7353], ["O", "4e", 0.2501, 0.0656, 0.0312], ["O", "4e", 0.4156, 0.0053, 0.2116], ["O", "4e", 0.4431, 0.7336, 0.3787], ["O", "4e", 0.5004, 0.75, 0.6043]], "relaxed_in": "r²SCAN+U (U = 2.7 eV on Mo)", "before_relaxation": {"source": "a calculated one from the Alexandria database", "space_group": "P2_1/c", "cell": {"a": 8.758, "b": 5.161, "c": 15.971, "beta": 117.58}, "sites": [["Mo", "2a", 0, 0, 0], ["Mo", "4e", 0.3112, 0.0568, 0.2981], ["P", "4e", 0.0329, 0.5064, 0.1481], ["P", "4e", 0.429, 0.032, 0.1188], ["O", "4e", 0.0149, 0.6656, 0.9394], ["O", "4e", 0.0725, 0.7096, 0.6308], ["O", "4e", 0.1257, 0.0007, 0.3327], ["O", "4e", 0.1914, 0.0977, 0.7339], ["O", "4e", 0.2504, 0.0705, 0.0333], ["O", "4e", 0.4125, 0.014, 0.211], ["O", "4e", 0.4472, 0.7426, 0.3772], ["O", "4e", 0.4997, 0.7384, 0.6059]]}}, "values": {"formation_energy_eV_per_atom": -2.262, "energy_above_hull_meV_per_atom": 52, "band_gap_eV": 1.42, "gap_is_direct": false, "least_direct_gap_eV": 1.43, "density_g_per_cm3": 3.66, "volume_Å3_per_atom": 13.17, "magnetic_order": "ferromagnetic", "kind_of_order_is_decided_in_this_method": true, "net_moment_μB_per_formula_unit": 6.0, "dimensions_of_bonding": 3, "is_polar": false, "nearest_neighbours_Å": {"P–O": 1.5, "Mo–O": 1.92}, "neighbours": {"Mo1": "6 O (2 at 1.98, 2 at 2.00 and 2 at 2.14 Å) [MoO₆ octahedron]", "Mo2": "6 O (5 at 1.92 to 2.05 and 1 at 2.76 Å)", "P1 and P2": "4 O at 1.50 to 1.57 Å", "O1, O3, O4, O5, O6, O7 and O8": "1 P at 1.50 to 1.57 Å and 1 Mo at 1.92 to 2.05 Å (P–O–Mo 127 to 170°)", "O2": "1 P at 1.55 Å and 2 Mo at 2.14 and 2.76 Å"}, "lowest_mixture_of_other_formulas": [{"formula": "Mo2O(PO4)(P2O7)", "space_group": "P2_1/c", "share_of_atoms": 0.739, "formation_energy_eV_per_atom": -2.306, "structure_is_from": "the Materials Project"}, {"formula": "MoPO4", "space_group": "Cmcm", "share_of_atoms": 0.261, "formation_energy_eV_per_atom": -2.339, "structure_is_by_analogy": true}], "energy_above_that_mixture_meV_per_atom": 52}, "notes_on_the_results": {"notes": ["Through its 6 O, Mo1 shares corners with 2 Mo (Mo–O–Mo 116°) and 6 P. Through its 6 O, Mo2 shares corners with 1 Mo (Mo–O–Mo 116°) and 6 P. Through its 4 O, P1 shares corners with 5 Mo. Through its 4 O, P2 shares corners with 4 Mo.", "Learned potentials relaxed some other structures of this formula and put them higher, and DFT didn't calculate them, so one may still be lower.", "Occupations of the d shells' natural orbitals, out of 1 for each spin, with U = 2.7 eV on Mo: Mo1, majority 0.98, 0.97, 0.34, 0.30 × 2 and minority 0.31, 0.28, 0.20, 0.14, 0.11; Mo2, majority 0.98, 0.97, 0.33, 0.31, 0.29 and minority 0.29, 0.28, 0.22, 0.16, 0.12.", "The electrons with a U may settle in several states, and this is the lowest that a search found in this cell.", "The band gap is indirect, from the zone-boundary point k = (0.5, 0, 0) to a point near k = (0.3, 0, −0.5). At their nearest, the two edges' k-points lie 0.21 Å⁻¹ apart. Both edges of the gap belong to the majority spin. The least direct gap within one spin lies at the zone-boundary point k = (0.5, 0, 0). Here k is in the reciprocal axes of the conventional cell."]}, "run_times": {"relaxation_and_ground_state": ["The learned potential PET-MAD, first guess at the structure, which DFT may not use (46 atoms): 22 s on 4 vCPUs (AMD EPYC).", "r²SCAN+U single point, 34 runs: from 10 s (46 atoms, 12 k-points, spin-polarised, light settings) to 78 s (46 atoms, 80 k-points, spin-polarised) on 16 vCPUs (AMD EPYC), summing to 13 min.", "r²SCAN+U single point (46 atoms, 12 k-points, light settings): 14 s on 4 vCPUs (AMD EPYC).", "r²SCAN+U search for the lowest filling of the orbitals, 2 runs (46 atoms, 6 k-points, spin-polarised, light settings): 43 s to 13 min each on 4 vCPUs (AMD EPYC).", "r²SCAN+U relaxation, 2 runs (46 atoms, 18 k-points, 12 steps): 35 s and 66 s (spin-polarised) on 16 vCPUs (AMD EPYC).", "r²SCAN+U single point with band energies, 2 runs (46 atoms, 80 k-points, spin-polarised): 78 s (bands at 43 k-points) and 1.7 min (bands at 55 k-points) on 16 vCPUs (AMD EPYC).", "Together these used 5.8 vCPU-hours."]}}